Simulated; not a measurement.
{"property": "capture of carriers at a defect's level", "host": "α-Al₂O₃", "formula": "Al2O3", "space_group": "R-3c", "defect": "Cl on a site of O next to a vacancy of Al", "symbol": "Cl_O–v_Al", "level": "(0/-1)", "method": "Every value is calculated by DFT, and not measured, in our plane-wave PAW DFT code. Each is under its method's name: the screened hybrid HSE06; DD-r²SCAN, which is r²SCAN with a share of 1/ε∞ = 0.322 of unscreened exact exchange; the middle-range hybrid HISS; or plain r²SCAN, whose gap is too narrow. The cell has 190 sites, on r²SCAN's lattice, with one mean-value k-point and smooth cutoffs centred on 510 eV (HSE06 and HISS) and 540 eV (DD-r²SCAN and r²SCAN). Each charge's start came from a search of many sites, shapes and spins in r²SCAN and HSE06, on an earlier build. HSE06 relaxed those starts. To find two states that a downhill path joins, one charge's structure is then given the other charge and relaxed. Each method relaxed both states at those spins, and followed each along the line through the minima, with closed shells kept unpolarised. Lower electronic states were searched for at both minima's structures, and not at the other points. The points take a looser SCF tolerance than the default, which moved a test's energy by under 0.2 meV. Where the carrier leaves its orbital on the defect, the difference of the two curves is extended as a straight line. Levels have Kumagai and Oba's correction (Phys. Rev. B 89, 195205), and count from that method's own band edges. The ions beyond the cell are added, as a second vibration that a point charge displaces, to the relaxation energies, Huang–Rhys factors, light, barriers and cross-sections. Cross-sections follow Alkauskas, Yan and Van de Walle (Phys. Rev. B 90, 075202), on each method's anharmonic curves. All take HSE06's electron–phonon coupling with the bands within 26 meV of the edge, uncorrected for the cell's charge, and a point charge's Sommerfeld factor at HSE06's harmonic mean mass. That analysis is by our own code. There is no spin–orbit coupling, dispersion term, vibrational entropy or narrowing of the gap by vibrations.", "lab_check": {"result": "This kind missed most of the marks that were set before it was compared with measurements. Only its levels passed. The figures are HSE06's, mostly for Si, Ge and GaN, and no gate oxide or silicon nitride was checked.", "levels": "Passed in HSE06 and DD-r²SCAN, and missed in the other two. 55 of 57 were found, and missed by 0.13 eV on average (10% of the gap), and by up to 0.67. DD-r²SCAN's missed by 0.13, HISS's by 0.18 and r²SCAN's by 0.28. Differences within a host missed by 0.14 eV, which is 90% of their mean size, though those over 0.2 eV had the right sign in 93% of pairs. The only three in oxides (Ga₂O₃ and ZnO) were all about 0.4 eV too shallow (34 to 71% of their depth). HSE06's gaps of GaN and AlN are 8% too narrow, and the other hybrids' 5 to 16% too wide. Oxides' gaps may be further off.", "relaxation_energies": "Missed. 20 were too large by 0.17 eV on average (53% of the measured mean), as an offset and not a factor, and the other hybrids' were larger still. In GaN about 0.07 eV of that comes from how the measured ones are defined. Changes within a host were good to 28%, and those over 0.1 eV had the right sign in 96% of pairs. Ten phonon energies were 37% too low, largely as they leave out the ions beyond the cell.", "light": "Missed. All 16 energies were too low, by 0.45 eV on average (17%; DD-r²SCAN's missed by 12% and HISS's by 11%) and by up to 1.3 in ZnO, though changes over 0.2 eV within a host all had the right sign. Ten widths in GaN were within 11% on average, but their order was unreliable.", "cross_sections": "Missed badly. 30 of 44 got a value. The 16 that release under three times their relaxation energy were off by a median factor of 10, and by up to 10⁵. The other 14 were off by a median factor of about 6,000, and by up to 10¹⁰ or more, nearly all too low, as were all 7 at attractive centres.", "barriers": "Missed. The cross-sections' own had a value for only 11, which missed by 0.02 eV on average, or as much as their size. Of the 16 classical barriers on the curves, 8 were under 0.1 eV, and the rest were 0.12 to 2.3 eV. So a high barrier or a small cross-section here doesn't show that the real capture is slow."}, "known_error": "A random sample, of 69 levels of 25 defects, was repeated in HSE06 in a cell about twice as large, at one k-point. In gaps over 2 eV the levels moved by 0.3% of the gap on average, the relaxation energies by 1.5% of their mean and the barriers by 5% of theirs. In narrower gaps those were 1.3%, 7% and 27%, the last mostly in a few cases. Cross-sections typically moved under twofold, but at worst by over 10⁵ (in Ge). By the later, fuller set of those repeats, about one in nine distances between the minima, and one in seven Huang–Rhys factors, moved by 10% or more. Searching 26 crossings in all coordinates changed their barriers by about 20% of their mean, and lowered 5 by over 0.1 eV. In a small cell, VASP's HSE06 repeated 172 sums of the two relaxation energies to 0.3% of their mean in the wider gaps, and to 0.5% in the narrower. In one more it ended in another electronic state, and was 55% higher. A barrier that rests on an extended curve is rough. Searching 61 defects again, with three times the random moves, found a lower state at 7 of their 183 stable charges (4%).", "definitions": "Q is the mass-weighted distance along the straight line from the higher charge's minimum (x = 0) to the lower's (x = 1). A charge's relaxation energy is its energy at the other's structure above its own minimum. Its phonon energy is from the cell's curvature along Q about that minimum, and its Huang–Rhys factor counts the phonons in its relaxation. A barrier on the curves is the least classical energy at which the two states meet, with the carrier at its band's edge. Tunnelling or a crossing off the line can make a real activation energy far lower, and a repulsive centre's field adds to it. Marcus's is (released − λ)²/4λ, for the mean relaxation energy λ, where the two are within twofold. A capture is inverted if it releases more than the final charge's relaxation energy. Light's energies are vertical ones, between the level and that band's edge. They're given where they lie in the gap and both charges keep the carrier on the defect, and don't show that it glows. A width is at half height, for a Gaussian. It takes one vibration along the line for all those in the cell, and so is narrower than they would give wherever soft and stiff ones both take part. A cross-section is for direct capture by many phonons alone, into one final structure, and is the coefficient over √(3kT/m), with the density-of-states mass. It leaves out capture through excited or hydrogen-like states, other vibrations, Auger capture and light, so a real one can be far larger. The carrier is taken to be in its band, though many oxides trap holes by themselves. A host's atom between the sites, with an empty site beside it, has sometimes just swung aside by about 1 Å, with its bonds whole. A small v is a vacancy.", "notes_with_values_in_HSE06_unless_they_name_another_method": ["Some of these results are doubtful; see the notes after them."], "band_gap_eV": {"HSE06": 8.11, "DD-r²SCAN": 10.15, "HISS": 9.45, "r²SCAN": 7.15}, "level_above_valence_band_eV": {"HSE06": 1.51, "DD-r²SCAN": 2.22, "HISS": 2.06, "r²SCAN": 0.49}, "distance_between_the_minima_u½Å": {"HSE06": 4.53, "DD-r²SCAN": 4.77, "HISS": 4.77, "r²SCAN": 4.29}, "longest_move_of_an_atom_Å": {"HSE06": 0.68, "DD-r²SCAN": 0.72, "HISS": 0.72, "r²SCAN": 0.63}, "part_of_each_relaxation_energy_from_ions_beyond_the_cell_eV": 0.39, "states": [{"charge": 0, "net_spin_μB": 0, "structure_in_HSE06": "One Cl lies between the sites, with 1 O at 1.66 Å and 1 Al at 2.46 Å. A 6-fold site of Al is empty, 1.02 Å from the Cl. A 4-fold site of O is empty, 1.12 Å from the Cl. The two empty sites are 1.86 Å apart.", "relaxation_energy_eV": {"HSE06": 1.91, "DD-r²SCAN": 2.63, "HISS": 2.87, "r²SCAN": 0.52}, "phonon_energy_meV": {"HSE06": 71, "DD-r²SCAN": 75, "HISS": 77, "r²SCAN": 58}, "Huang_Rhys_factor": {"HSE06": 25.0, "DD-r²SCAN": 34.0, "HISS": 36.0, "r²SCAN": 5.9}}, {"charge": -1, "net_spin_μB": 1, "structure_in_HSE06": "One Cl lies 0.44 Å from a 4-fold site of O, with 3 Al at 2.18 to 2.36 Å and 8 O at 2.64 to 2.79 Å. A 6-fold site of Al is empty, 1.46 Å from the Cl.", "relaxation_energy_eV": {"HSE06": 3.7, "DD-r²SCAN": 4.17, "HISS": 4.11, "r²SCAN": 3.49}, "phonon_energy_meV": {"HSE06": 37, "DD-r²SCAN": 39, "HISS": 39, "r²SCAN": 37}, "Huang_Rhys_factor": {"HSE06": 94.0, "DD-r²SCAN": 100.0, "HISS": 100.0, "r²SCAN": 87.0}}], "electron_capture": {"reaction": "Cl_O–v_Al(0) + e⁻ → Cl_O–v_Al(-1)", "centre": "neutral", "energy_released_eV": {"HSE06": 6.6, "DD-r²SCAN": 7.93, "HISS": 7.39, "r²SCAN": 6.66}, "barrier_on_the_curves_eV": {"DD-r²SCAN": "not found, as too few points count"}, "Marcus's_barrier_eV": {"HSE06": 1.28, "DD-r²SCAN": 1.51, "HISS": 1.09}, "emitted_light_eV": {"HSE06": 2.9, "DD-r²SCAN": 3.76, "HISS": 3.28, "r²SCAN": 3.17}, "its_width_at_0_K_eV": {"HSE06": 0.97, "DD-r²SCAN": 0.99, "HISS": 0.99, "r²SCAN": 1.02}, "direct_multiphonon_cross_section_at_300_K_cm²": {"HSE06": 1.5e-22, "HISS": 2.1e-24, "r²SCAN": 3.6e-23}, "its_range_among_the_hybrids_in_decades": 1.9, "in_HSE06": {"coupling_eV_per_u½Å": 0.18, "coupling_taken_at": "Cl_O–v_Al(0)", "Sommerfeld_factor_at_300_K": 1.0, "coefficient_at_300_K_cm³_per_s": 2.8e-15, "cross_section_cm²": {"150 K": 9.8e-23, "450 K": 4.7e-22}, "its_activation_energy_near_300_K_eV": 0.05}}, "hole_capture": {"reaction": "Cl_O–v_Al(-1) + h⁺ → Cl_O–v_Al(0)", "centre": "attractive", "energy_released_eV": {"HSE06": 1.51, "DD-r²SCAN": 2.22, "HISS": 2.06, "r²SCAN": 0.49}, "barrier_on_the_curves_eV": {"HSE06": 0.08, "DD-r²SCAN": 0.07, "r²SCAN": 0.0}, "Marcus's_barrier_eV": {"HSE06": 0.15, "DD-r²SCAN": 0.1, "HISS": 0.15}, "absorbed_light_that_frees_the_carrier_eV": {"HSE06": 5.22, "DD-r²SCAN": 6.39, "HISS": 6.16, "r²SCAN": 3.98}, "doubts_on_the_cross_section": "An attractive centre often captures much faster through its hydrogen-like states. A value over 2.0e-14 cm² passes what s-wave scattering allows at 300 K, so it only shows that the capture is very fast.", "direct_multiphonon_cross_section_at_300_K_cm²": {"HSE06": 7.8e-15, "DD-r²SCAN": 8.9e-15, "HISS": 1.7e-17, "r²SCAN": 2.5e-14}, "its_range_among_the_hybrids_in_decades": 2.7, "in_HSE06": {"coupling_eV_per_u½Å": 0.0058, "coupling_taken_at": "Cl_O–v_Al(0)", "Sommerfeld_factor_at_300_K": 15.0, "coefficient_at_300_K_cm³_per_s": 6.2e-08, "cross_section_cm²": {"150 K": 1.4e-14, "450 K": 6e-15}, "its_activation_energy_near_300_K_eV": -0.02}}, "agreement_between_methods": {"the_level_lies": {"in the gap's lower half": "HSE06, DD-r²SCAN, HISS and r²SCAN"}, "the_lower_barrier_on_the_curves_is": {"the hole's": "HSE06, HISS and r²SCAN"}, "the_electron's_capture_is": {"inverted": "HSE06, DD-r²SCAN, HISS and r²SCAN"}, "the_hole's_capture_is": {"not inverted": "HSE06, DD-r²SCAN, HISS and r²SCAN"}, "range_of_λ_among_the_hybrids_as_percent_of_its_mean": 21}, "atoms_in_HSE06": {"orbital_that_takes_the_carrier": "By Löwdin's projections at x = 0.5 and one k-point, which can make like atoms differ, it has 38% on O1 (mostly p) and 30% on Cl1 (mostly p), and 2% on the half of the atoms that is furthest from the defect.", "bonds_and_near_distances_that_change_most_Å_from_0_to_-1": ["O1–Cl1 1.662 → 2.639", "Al3–Cl1 2.873 → 2.299", "Al2–Cl1 2.926 → 2.364", "O1–O4 3.894 → 4.200", "Al1–Cl1 2.463 → 2.179", "O1–Al4 2.099 → 1.881", "O1–O5 2.709 → 2.856", "O3–O1 3.082 → 3.214", "Al5–O7 1.978 → 1.859"], "columns": "atom | place at x = 0, in Å from the defect's middle | move to x = 1, in Å | moments at x = 0 and 1, in μB | Bader charges likewise", "nearest_atoms": ["Cl1 | -0.15 -0.20 -0.24 | 0.64 0.21 0.02 | 0.00 0.06 | 0.14 -0.81", "O1 | -1.29 -1.42 -0.33 | -0.27 -0.23 0.00 | 0.00 0.71 | -1.12 -1.06", "Al1 | 1.67 -1.51 -1.25 | 0.01 0.02 0.01 | 0.00 0.00 | 2.57 2.57", "O2 | -2.26 0.03 1.97 | -0.01 -0.01 0.01 | 0.00 0.01 | -1.70 -1.70", "O3 | -1.84 1.61 -0.35 | 0.06 -0.06 -0.01 | 0.00 0.00 | -1.69 -1.70", "Al2 | 1.67 1.53 -1.73 | -0.02 -0.06 0.06 | 0.00 0.00 | 2.57 2.58", "O4 | 0.07 1.38 2.01 | -0.02 0.03 0.04 | 0.00 0.00 | -1.70 -1.70", "Al3 | 1.62 1.52 1.21 | -0.05 -0.03 -0.05 | 0.00 0.00 | 2.57 2.58", "O5 | 0.02 -1.38 2.05 | 0.00 0.04 -0.01 | 0.00 0.00 | -1.69 -1.70", "O6 | 2.97 1.37 -0.31 | 0.05 0.03 0.00 | 0.00 0.01 | -1.72 -1.72", "O7 | 0.88 2.56 -0.29 | 0.02 0.13 0.00 | 0.00 0.00 | -1.71 -1.72", "Al4 | -3.19 -1.27 -1.20 | -0.01 -0.03 0.02 | 0.00 0.01 | 2.58 2.59", "O8 | -1.46 -3.93 -0.31 | -0.03 -0.03 0.00 | 0.00 0.11 | -1.72 -1.64", "Al5 | 1.62 4.18 0.56 | 0.00 0.00 -0.01 | 0.00 0.00 | 2.59 2.59"]}, "curves_in_HSE06": {"columns": "x | Q in u½Å | the cell's energy in eV above its own minimum, of Cl_O–v_Al(0) | of Cl_O–v_Al(-1). Brackets mark a point that the curve leaves out, as one charge's electrons are changing their state there or before it, and a dash one that wasn't obtained.", "points": ["-0.35 | -1.59 | 2.659 | (8.622)", "-0.28 | -1.25 | 1.447 | 7.013", "-0.20 | -0.89 | 0.625 | 5.646", "-0.14 | -0.64 | 0.292 | 4.875", "0.00 | 0.00 | 0.000 | 3.308", "0.17 | 0.76 | 0.231 | 2.012", "0.33 | 1.51 | 0.665 | 1.171", "0.50 | 2.26 | 1.035 | 0.638", "0.67 | 3.02 | 1.256 | 0.295", "0.83 | 3.77 | 1.382 | 0.081", "1.00 | 4.53 | 1.520 | 0.000", "1.23 | 5.55 | 1.894 | 0.190", "1.39 | 6.30 | (2.385) | 0.627", "1.57 | 7.10 | – | 1.420", "1.75 | 7.91 | – | 2.616"]}, "host_crystal": {"primitive_cell_Å": ["-4.7596 0.0000 0.0000", "2.3798 -4.1219 0.0000", "-2.3798 1.3740 4.3321"], "supercell_matrix": [[-2, -3, -1], [0, 2, -1], [3, 0, -1]], "nearest_image_Å": 12.7, "means_over_directions_in_r²SCAN": {"optical_permittivity": 3.1, "static_permittivity": 10.1, "mean_longitudinal_optical_phonon_meV": 108}, "masses_of_one_band_and_valley_in_HSE06": {"electron": {"density_of_states": 0.38, "harmonic_mean": 0.38}, "hole": {"density_of_states": 2.1, "harmonic_mean": 0.9}}}, "notes_on_the_results": {"notes_with_values_in_HSE06_unless_they_name_another_method": ["This Cl_O–v_Al(0) lies 0.19 eV above the lowest that was found at that charge, and so is metastable. The level between the two charges' lowest states is at 1.70 eV from the valence band's edge.", "In Cl_O–v_Al(0), Cl has left its site.", "At the other charge's structure Cl_O–v_Al(0) has a lower electronic state than the one whose values are given: by 0.93 eV in HSE06 (net spin 0 μB), 1.63 eV in DD-r²SCAN (net spin 2 μB), 1.50 eV in HISS (net spin 2 μB) and 0.36 eV in r²SCAN (net spin 2 μB).", "In HSE06, DD-r²SCAN and HISS an atom moves by over 0.6 Å, so one straight vibration describes the change only roughly.", "In r²SCAN a curve has a hump between the minima, so the straight line is a poor path, and its barriers, phonon energies and cross-sections may be far off."]}, "run_times": ["HSE06 relaxation and search for lower electronic states in our DFT code, 4 runs (189 atoms): 23 to 36 s each on one H100.", "HSE06 in our DFT code: both charges' relaxations, the points of both curves, and the searches for lower electronic states (189 atoms): 175 s on one H100.", "HSE06 relaxation of the perfect supercell, and band edges in the primitive cell, in our DFT code (190 atoms): 22 s on one H200.", "HSE06 electron–phonon couplings with the band edges in our DFT code (189 atoms): 48 s on one H100.", "DD-r²SCAN in our DFT code: both charges' relaxations, the points of both curves, and the searches for lower electronic states (189 atoms): 263 s on one H100.", "DD-r²SCAN relaxation of the perfect supercell, and band edges in the primitive cell, in our DFT code (190 atoms): 14 s on one H200.", "HISS in our DFT code: both charges' relaxations, the points of both curves, and the searches for lower electronic states (189 atoms): 251 s on one H100.", "HISS relaxation of the perfect supercell, and band edges in the primitive cell, in our DFT code (190 atoms): 28 s on one H200.", "r²SCAN in our DFT code: both charges' relaxations, the points of both curves, and the searches for lower electronic states (189 atoms): 1,035 s on 32 vCPUs (Intel Xeon Platinum 8488C).", "r²SCAN relaxation of the perfect supercell, and band edges in the primitive cell, in our DFT code (190 atoms): 12 s on 32 vCPUs (AMD EPYC)."]}